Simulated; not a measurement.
{"formula": "K2U3N6", "space_group": "C2/m", "property": "magnetic ordering temperature, exchange couplings and magnons", "method": {"name": "r²SCAN fit to collinear orders' energies, with a classical Monte Carlo", "program": "The DFT code and UppASD 6.0.2", "known_error": "Our tests had too few crystals with such spins to give its error."}, "notes": ["These values belong to the calculated collinear order, which may well not be the real one, and another order would have others.", "The couplings are from the energies of collinear orders, with the relaxed crystal held. 16 runs were made, in cells of up to 22 atoms. The k-meshes have 48 to 100 points.", "The Curie–Weiss temperature is much rougher than an ordering temperature, and can have the wrong sign where couplings compete.", "With the same couplings, quantum spins S would have mean-field and Curie–Weiss temperatures (S + 1)/S times as large as these classical ones.", "An element's sites are numbered as they come in the structure.", "The remaining notes are on the crystal's structure and ground state.", "A partly filled 5f shell has several states in r²SCAN, and a calculation can end in one that is up to 0.1 eV per atom above the lowest, with another gap and another ranking of the magnetic orders. In our tests against measurement, r²SCAN bound U₂N₃ too strongly, by 0.12 to 0.15 eV per atom, though it had UN's formation energy right.", "The ground state's moments on uranium are the spins alone, without the orbital moments that spin–orbit coupling brings. The real moments on uranium, and their order, may be quite different, or they may vanish.", "r²SCAN puts the filled 5f levels of uranium too high and the empty ones too low, so the real gap may be much wider than r²SCAN's.", "The ground state's two gaps alone don't show whether spin–orbit coupling has inverted the bands.", "With spin–orbit coupling a gap in r²SCAN is usually too narrow, unless the bands are inverted, so it needn't be nearer the real one than the gap without.", "r²SCAN can choose the wrong magnetic order, or give one to a crystal that really has none."], "values": {"neel_temperature_K": null}, "structure": {"cell": {"a": 6.07, "b": 10.587, "c": 6.747, "beta": 106.88}, "sites": [["K", "4g", 0, 0.1666, 0], ["U", "2c", 0, 0, 0.5], ["U", "4h", 0, 0.333, 0.5], ["N", "4i", 0.2655, 0, 0.352], ["N", "8j", 0.2108, 0.1674, 0.6504]], "relaxed_in": "r²SCAN", "starting_structure": "a calculated one from the Alexandria database"}, "ground_state": {"method": "r²SCAN", "program": "dft", "energy_above_hull_meV_per_atom": 47, "magnetic_order": "antiferromagnetic"}, "notes_on_the_results": {"notes": ["Because of the f moments of U, none of the figures below is given as a value.", "They are fitted to E = −Σ J e·e over pairs of unit vectors, so a positive J favours parallel spins. There are 7 couplings, out to 7.0 Å, which take in those of longer bonds. Of the couplings, 1 is too small to tell from none, and taken as none. The fit misses the energies by 0.04 meV per spin, where those energies span 9.9 meV per spin. The spins are U2 1.0 μB, by the orders' net moments. Spin–orbit coupling is left out, and the functional describes the f moments of U badly, so what follows may be far from the truth.", "The chief couplings in meV, each with the first atom's number of such neighbours and how their spins lie: U2–U2 −3.29 (2 at 3.51 Å, opposed), −3.43 (1 at 3.54 Å, opposed), −0.07 (2 at 6.07 Å, parallel), −0.09 (2 at 6.75 Å, parallel), −0.05 (2 at 6.78 Å, opposed), +0.13 (2 at 7.02 Å, opposed).", "All of one atom's couplings add up to: U2 +9.54 meV. In such a sum each counts as positive where it favours this order. In the model, parallel spins lie 9.9 meV per spin above this order, with the structure held.", "Cooled in UppASD, the model ends in another collinear order, 0.07 meV per spin below this order. That gain is 1.6% of the cooled state's energy. In that state the U2–U2 pairs at 6.75 Å that are parallel in this order have a mean cosine of −1.00, and the U2–U2 pairs at 6.78 Å that are opposed in this order have a mean cosine of +1.00.", "In a classical Monte Carlo (UppASD) the cooled state orders at 16 K, against 38 K in mean field. That state isn't the collinear order that was calculated. The Curie–Weiss temperature is −39 K for these classical spins."]}, "run_times": {"this_property": ["r²SCAN single point, 2 runs (11 atoms, 100 k-points, spin-polarised): 35 to 54 s each on 4 vCPUs (Intel Xeon).", "r²SCAN single point, 14 runs (22 atoms, spin-polarised): from 9 s (48 k-points) to 39 s (60 k-points) on 16 vCPUs, summing to 5.8 min.", "UppASD, classical Heisenberg Monte Carlo temperature scan with the model's ground state (2 spins and 11 couplings per cell, supercells of some thousands of spins): 38 s on 16 vCPUs (AMD EPYC).", "Together these used 1.8 vCPU-hours."]}}